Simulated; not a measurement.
{"formula": "Ca2MgAg3Sn4", "space_group": "P-4m2", "property": "electric field gradients and quadrupole couplings", "method": {"name": "r²SCAN", "program": "dft", "known_error": "In our tests on 74 crystals, 83 quadrupole couplings of various elements lay typically 10% from the measured ones, and within 25% four times in five, though small ones can be far off."}, "notes": ["The gradients are for atoms at rest. Vzz is the tensor's principal value of largest size. A coupling is the size of eQVzz/h, for the isotope's tabulated quadrupole moment Q (Stone, IAEA, INDC(NDS)-0833, 2021). A site's number counts its element's sites in the structure's order.", "Spin–orbit coupling is left out, which can move the gradients at and beside Sn. In our tests it moved some heavy elements' by next to nothing, and Bi's in Bi₂Se₃ by over half.", "The remaining notes are on the crystal's structure and ground state.", "r²SCAN puts grey tin, the reference for Sn, about 0.1 eV per atom too far below white tin, the metal (against the real difference in Mehl et al., arXiv:2010.07168). So a metal's formation energy can be about 0.1 eV too high for each Sn atom, as our fit to measured intermetallics also finds, with a wide scatter. That changes its energy above the hull only where elemental Sn is a competing phase."], "caution": "Some of these results are doubtful; see the notes after them.", "values": {"sites": {"Ca": {"Vzz_1e21_V_per_m2": 1.41, "asymmetry": 0.15, "isotope": "43Ca", "quadrupole_coupling_size_MHz": 1.39, "highest_NQR_line_MHz": 0.297}, "Mg": {"Vzz_1e21_V_per_m2": -0.62, "asymmetry": 0.0, "Vzz_axis": "along c", "isotope": "25Mg", "quadrupole_coupling_size_MHz": 2.97, "highest_NQR_line_MHz": 0.892}, "Ag1": {"Vzz_1e21_V_per_m2": -2.28, "asymmetry": 0.0}, "Ag2": {"Vzz_1e21_V_per_m2": -7.56, "asymmetry": 0.05}, "Sn1": {"Vzz_1e21_V_per_m2": -13.1, "asymmetry": 0.0}, "Sn2": {"Vzz_1e21_V_per_m2": -13.7, "asymmetry": 0.0}, "Sn3": {"Vzz_1e21_V_per_m2": 9.97, "asymmetry": 0.43}}}, "structure": {"cell": {"a": 4.416, "c": 12.613}, "sites": [["Ca", "2g", 0, 0.5, 0.2476], ["Mg", "1a", 0, 0, 0], ["Ag", "1b", 0.5, 0.5, 0], ["Ag", "2g", 0, 0.5, 0.6453], ["Sn", "1c", 0.5, 0.5, 0.5], ["Sn", "1d", 0, 0, 0.5], ["Sn", "2g", 0, 0.5, 0.8571]], "relaxed_in": "r²SCAN", "starting_structure": "a calculated one from the Alexandria database"}, "ground_state": {"method": "r²SCAN", "program": "dft", "energy_above_hull_meV_per_atom": 42, "magnetic_order": "none"}, "notes_on_the_results": {"notes": ["At Ca, Ag1, Ag2, Sn1, Sn2 and Sn3, a coarser mesh of k-points may change the gradient by up to a quarter, or by 0.04 × 10²¹ V/m² where it is small."]}, "run_times": {"this_property": ["r²SCAN single point with electric field gradients, 2 runs (10 atoms): 17 s (768 k-points) and 39 s (1,600 k-points) on 16 vCPUs (Intel Xeon)."]}}